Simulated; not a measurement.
{"formula": "Ba5GeSb2", "space_group": "Pnma", "property": "relaxed structure and formation energy", "method": {"name": "r²SCAN+rVV10", "program": "dft"}, "notes": ["A learned potential took the relaxation's first steps, and DFT finished it. No distortion of lower symmetry was looked for, except any that an order of spins or orbitals brings, so the crystal may be unstable against one.", "The values with spin–orbit coupling rest on a further run, with no atom moved. All the others leave it out.", "The hull is built from a list of measured and predicted phases of these elements, in the same method. Most of those were relaxed by a learned potential and then loosely by DFT, which in a few left the potential's cell as it was.", "A label such as Ba1 counts that element's sites, in the structure's order.", "The formation energy is relative to bcc Ba, diamond Ge and rhombohedral Sb.", "Our list of phases has no other structure of this formula, so none was compared.", "Without spin–orbit coupling, a narrow gap in r²SCAN+rVV10 of a compound of Sb, Te, Hg or Tl can be too wide as well as too narrow."], "structure": {"cell": {"a": 14.012, "b": 10.415, "c": 8.897}, "sites": [["Ba", "4c", 0.0003, 0.25, 0.0561], ["Ba", "4c", 0.2165, 0.25, 0.3283], ["Ba", "4c", 0.2988, 0.25, 0.8497], ["Ba", "8d", 0.0759, 0.0264, 0.6827], ["Ge", "4c", 0.4885, 0.25, 0.0594], ["Sb", "8d", 0.1686, 0.5058, 0.0618]], "relaxed_in": "r²SCAN+rVV10", "before_relaxation": {"source": "a guess, made by putting other elements into another crystal's structure, and relaxing or resizing it with learned potentials", "space_group": "Pnma", "cell": {"a": 14.209, "b": 10.444, "c": 8.938}, "sites": [["Ba", "4c", 0.0002, 0.25, 0.0521], ["Ba", "4c", 0.2132, 0.25, 0.3283], ["Ba", "4c", 0.3006, 0.25, 0.8459], ["Ba", "8d", 0.0796, 0.0209, 0.6805], ["Ge", "4c", 0.4929, 0.25, 0.0504], ["Sb", "8d", 0.1682, 0.5047, 0.0584]]}}, "values": {"formation_energy_eV_per_atom": -1.093, "energy_above_hull_meV_per_atom": 0, "cohesive_energy_eV_per_atom": 3.69, "band_gap_eV": 0.72, "gap_is_direct": false, "least_direct_gap_eV": 0.77, "density_g_per_cm3": 5.13, "volume_Å3_per_atom": 40.58, "magnetic_order": "none", "formation_energy_with_spin_orbit_eV_per_atom": -1.094, "band_gap_with_spin_orbit_eV": 0.72, "least_direct_gap_with_spin_orbit_eV": 0.76, "dimensions_of_bonding": 3, "is_polar": false, "nearest_neighbours_Å": {"Ba–Ge": 3.21, "Ba–Sb": 3.56}, "neighbours": {"Ba1": "1 Ge at 3.43 Å, 4 Sb (2 at 3.56 and 2 at 3.63 Å) and 6 Ba at 3.85 to 4.19 Å", "Ba2": "1 Ge at 3.35 Å, 4 Sb (2 at 3.63 and 2 at 3.66 Å) and 7 Ba at 3.88 to 4.41 Å", "Ba3": "1 Ge at 3.25 Å, 4 Sb (2 at 3.64 and 2 at 3.74 Å) and 2 Ba at 4.17 Å", "Ba4": "2 Ge at 3.21 and 3.40 Å, 3 Sb (1 at 3.63, 1 at 3.75 and 1 at 4.12 Å) and 8 Ba at 3.85 to 4.54 Å", "Ge": "7 Ba at 3.21 to 3.43 Å", "Sb": "9 Ba at 3.56 to 4.12 Å"}, "lowest_mixture_of_other_formulas": [{"formula": "Ba5Sb3", "space_group": "P6_3/mcm", "share_of_atoms": 0.5, "formation_energy_eV_per_atom": -1.262, "structure_is_from": "the Materials Project"}, {"formula": "Ba5Ge2Sb", "space_group": "I4/mcm", "share_of_atoms": 0.5, "formation_energy_eV_per_atom": -0.882, "structure_is_from": "Alexandria"}], "energy_above_that_mixture_meV_per_atom": -21}, "notes_on_the_results": {"notes": ["The relaxed crystal is itself among the listed phases, one built by analogy with a form of Sr₅GeSb₂.", "No moments survive from a start with parallel spins.", "The band gap is indirect, from a point near k = (0, 0, 0.27) to Γ. At their nearest, the two edges' k-points lie 0.19 Å⁻¹ apart. The least direct gap lies at a point near k = (0, 0, 0.13). Here k is in the reciprocal axes of the conventional cell."], "on_the_method": {"known_error": "On compounds with a large volume per atom in our tests, it missed measured formation enthalpies by 0.06 eV per atom and volumes by 1.7% on average. Its competing phases and elements may have used any of our builds. Put on one zero, their energies agreed within 0.13 meV per atom in nine of ten, but about one magnetic run in fifty ended in another state."}}, "run_times": {"relaxation_and_ground_state": ["The learned potential PET-MAD, first guess at the structure, which DFT may not use (32 atoms): 15 s on 4 vCPUs (AMD EPYC).", "r²SCAN+rVV10 single point, 2 runs (32 atoms): 8 s (12 k-points) and 20 s (8 k-points, spin-polarised) on 16 vCPUs (AMD EPYC).", "r²SCAN+rVV10 relaxation, 2 runs (32 atoms): 21 s (36 k-points, 2 steps) and 33 s (18 k-points, 6 steps) on 16 vCPUs (AMD EPYC).", "r²SCAN+rVV10 single point with band energies, 3 runs (32 atoms, 24 k-points): from 18 s (bands at 7 k-points) to 54 s (bands at 55 k-points) on 16 vCPUs (AMD EPYC), summing to 1.7 min.", "r²SCAN+rVV10+SOC single point with band energies (32 atoms, 12 k-points, bands at 13 k-points): 66 s on 16 vCPUs (AMD EPYC).", "Together these used 68 vCPU-minutes."]}}